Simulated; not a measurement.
{"formula": "MgFe3O(PO4)3", "space_group": "P2_1/m", "property": "effective masses", "method": {"name": "r²SCAN+U without spin–orbit coupling or phonons, as the bare bands' conductivity masses, averaged over each edge's carriers at 300 K", "program": "The DFT code and BoltzTraP2 26.3.1"}, "notes": ["A carrier's mass is the harmonic mean over directions.", "The distance to the next band is the least at one k-point, among the states within 0.1 eV of the edge.", "A density-of-states mass is that of one band with both spins which would hold as many carriers.", "The moments are held in their order, which a real crystal may have lost at 300 K. Another order, even of nearly the same energy, can halve or double a heavy mass.", "Values are capped at 50 mₑ. A heavier mass is only rough, and the interpolation's noise can make it far too light.", "These masses can depend strongly on the U, and with the same U two codes differed by a quarter in one of our tests. Real carriers in such a crystal may hop as small polarons, which are left out.", "Coordinates of k are in the reciprocal axes of the conventional cell.", "The remaining notes are on the crystal's structure and ground state.", "In our tests on oxides, the gap in r²SCAN with a U missed measured ones by 0.5 eV on average, and was about as often too wide as too narrow.", "r²SCAN+U can choose the wrong magnetic order, or give one to a crystal that really has none."], "caution": "Some of these results are doubtful; see the notes after them.", "structure": {"cell": {"a": 7.54, "b": 6.294, "c": 9.912, "beta": 100.49}, "sites": [["Mg", "2e", 0.3651, 0.25, 0.8128], ["Fe", "2a", 0, 0, 0], ["Fe", "2e", 0.3493, 0.25, 0.2107], ["Fe", "2e", 0.7854, 0.25, 0.427], ["P", "2e", 0.2196, 0.25, 0.5043], ["P", "2e", 0.6759, 0.25, 0.1046], ["P", "2e", 0.728, 0.25, 0.7573], ["O", "2e", 0.0306, 0.25, 0.4158], ["O", "2e", 0.122, 0.25, 0.099], ["O", "2e", 0.3553, 0.25, 0.4077], ["O", "2e", 0.4896, 0.25, 0.0139], ["O", "2e", 0.6251, 0.25, 0.2494], ["O", "2e", 0.7773, 0.25, 0.6163], ["O", "2e", 0.9062, 0.25, 0.8655], ["O", "4f", 0.2158, 0.5445, 0.9054], ["O", "4f", 0.2498, 0.0619, 0.6057], ["O", "4f", 0.3904, 0.5622, 0.2167]], "relaxed_in": "r²SCAN+U (U = 2.5 eV on Fe)", "starting_structure": "a calculated one from the Materials Project"}, "values": {"electron_mass_mₑ": 3.6, "electron_masses_by_direction_mₑ": {"along b": 1.2, "at 3° from c": "over 50", "at 3° from the normal to the bc plane": "over 50"}, "electron_density_of_states_mass_mₑ": 5.2, "effective_density_of_conduction_states_at_300_K_per_cm3": 2.9e+20, "conduction_bottom_at": "zone-boundary point k = (0, 0, 0.5)", "distance_to_the_next_conduction_band_of_its_spin_eV": 0.05, "distance_to_the_conduction_bottom_of_the_other_spin_eV": 0.58, "hole_mass_mₑ": 2.5, "hole_masses_by_direction_mₑ": {"along b": 1.0, "along a": 5.8, "normal to the ab plane": "over 50"}, "hole_density_of_states_mass_mₑ": 3.1, "effective_density_of_valence_states_at_300_K_per_cm3": 1.3e+20, "valence_top_at": "zone-boundary point k = (0.5, 0, −0.5)", "distance_to_the_next_valence_band_of_its_spin_eV": 0.0, "distance_to_the_valence_top_of_the_other_spin_eV": 0.05}, "ground_state": {"method": "r²SCAN+U", "program": "dft", "energy_above_hull_meV_per_atom": 34, "magnetic_order": "ferrimagnetic"}, "notes_on_the_results": {"notes": ["Electrons, whose edge lies at the zone-boundary point k = (0, 0, 0.5): 1.22 mₑ along b, 380 at 3° from c and 1700 at 3° from the normal to the bc plane, with a harmonic mean of 3.65. Their density-of-states mass, that of one band with both spins which would hold as many carriers as all their valleys do, is 5.16 mₑ. At the edge's own wavevector, the next band of its spin lies 0.15 eV higher. Among the states within 0.1 eV of the edge, that vertical distance falls to about 0.05 eV. The other spin's edge lies about 0.58 eV higher.", "Holes, whose edge lies at the zone-boundary point k = (0.5, 0, −0.5): 1.00 mₑ along b, 5.83 along a and 54 normal to the ab plane, with a harmonic mean of 2.52. Their density-of-states mass, that of one band with both spins which would hold as many carriers as all their valleys do, is 3.06 mₑ. At the edge's own wavevector, the next band of its spin lies 0.32 eV lower. Among the states within 0.1 eV of the edge, that vertical distance falls to zero. The other spin's edge lies about 0.05 eV lower."], "on_the_method": {"known_error": "We have no test on magnets or on bands as narrow as its electrons', whose masses depend strongly on the functional and the U, and whose real carriers often hop as small polarons."}}, "run_times": {"this_property": ["r²SCAN+U single point with band energies, 9 runs (40 atoms, 96 k-points, spin-polarised): from 31 s (bands at 1 k-point) to 4.5 min (bands at 160 k-points) on 16 vCPUs (AMD EPYC), summing to 18 min.", "BoltzTraP2, band interpolation and Boltzmann transport (40 atoms, 22 bands, 786 irreducible k-points): 33 s on 4 vCPUs (AMD EPYC).", "Together these used 4.7 vCPU-hours."]}}